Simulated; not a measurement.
{"formula": "ScNbSnC", "space_group": "P6_3mc", "property": "orbital make-up of the electronic states", "method": {"name": "r²SCAN, with Löwdin's projections of the states", "program": "our DFT code", "known_error": "In our tests on 61 crystals, our DFT code and VASP agreed within 0.05 eV on a centre and 1 point on a share nine times in ten, but another choice of orbitals often changes a share by 10 to 60% of itself, and typically moves a centre by 0.1 eV, or by 0.3 for an early metal's d and 0.7 for a metal's p."}, "notes": ["Our DFT code projects the states on free atoms' orbitals, made orthogonal by Löwdin's method, and our own script averages over energy, so counts and shares are approximate.", "A shell's centre is the mean energy of the middle 80% of its filled states, over all its element's atoms, and its marks are the means around their 10% and 90% points. Its count includes its share of the bonds, so a formally empty shell has one too.", "Energies are from the Fermi level, and states are counted down to −17 eV. A shell may have gaps between its marks, so its centre is a mean and needn't be a level. Weight in a distant band can pull a mark far out, and the centre too.", "Densities of states are of both spins, and are converged to about 5%, except beside narrow peaks and in dips. Those at the Fermi level are averaged over about 0.1 eV, so beside a steep edge they take in its tail.", "The rest of the states lies in shells that aren't named, such as most elements' outer s, or in no orbital, as between the atoms. Most metals' empty p shells aren't projected on, so their neighbours' counts and shares take in part of that weight.", "The d shell of Sc is wide enough to take in part of the neighbours' states, so its weight in the filled states and at the Fermi level can be too high.", "These states are calculated without spin–orbit coupling, which would split Sn 5p."], "structure": {"cell": {"a": 3.26, "c": 14.464}, "sites": [["Sc", "2b", "1/3", "2/3", 0], ["Nb", "2b", "1/3", "2/3", 0.3326], ["Sn", "2b", "1/3", "2/3", 0.6715], ["C", "2a", 0, 0, 0.4131]], "relaxed_in": "r²SCAN", "starting_structure": "a calculated one from the Open Quantum Materials Database"}, "values": {"filled_shells": {"Sc 3d": {"electrons_per_atom": 1.9, "centre_eV": -2.61, "lower_mark_eV": null, "upper_mark_eV": -0.5}, "Nb 4d": {"electrons_per_atom": 4.1, "centre_eV": -3.1, "lower_mark_eV": null, "upper_mark_eV": -0.7}, "Sn 5s": {"electrons_per_atom": 1.4, "centre_eV": -7.72, "lower_mark_eV": -10.3, "upper_mark_eV": -3.3}, "Sn 5p": {"electrons_per_atom": 2.8, "centre_eV": -3.34, "lower_mark_eV": null, "upper_mark_eV": -1.4}, "C 2p": {"electrons_per_atom": 3.3, "centre_eV": -3.66, "lower_mark_eV": -5.0, "upper_mark_eV": -2.3}}, "states_at_the_fermi_level_per_eV_per_atom": 0.41, "mean_states_per_eV_per_atom_in_ranges_from_the_fermi_level": {"−1.5 to 0 eV": 0.34, "−0.3 to 0 eV": 0.37, "0 to 0.3 eV": 0.44, "0 to 1.5 eV": 0.57}, "shares_at_the_fermi_level_percent": {"Nb 4d": 46, "Sc 3d": 27, "Sn 5p": 14, "C 2p": 6, "Sn 5s": 2, "the rest": 5}, "states_at_the_fermi_level_per_eV_per_atom_of_its_element": {"Sc 3d": 0.45, "Nb 4d": 0.76, "Sn 5s": 0.032, "Sn 5p": 0.23, "C 2p": 0.091}}, "ground_state": {"method": "r²SCAN", "program": "our DFT code", "energy_above_hull_meV_per_atom": 17, "magnetic_order": "none"}, "notes_on_the_results": {"notes": ["Part of Sc 3d lies far down, among the s bands, which pull its lower mark down to −7.5 eV, so that isn't given as a value.", "Part of Nb 4d lies far down, among the s bands, which pull its lower mark down to −7.6 eV, so that isn't given as a value.", "Part of Sn 5p lies far down, among the s bands, which pull its lower mark down to −7.6 eV, so that isn't given as a value.", "Within 1.5 eV of the Fermi level the density of states, per eV and atom and averaged over about 0.1 eV, is highest (0.88) at +0.50 eV. It stays above half of that from +0.18 to +0.68 eV. Within 1.5 eV of the Fermi level it is lowest (0.22) at −0.70 eV."]}, "run_times": {"this_property": ["Our DFT code, r²SCAN single point with density of states (8 atoms, 507 k-points, 2,645-point k-mesh for the density of states): 47 s on 4 vCPUs (AMD EPYC)."]}}